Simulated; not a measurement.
{"formula": "MnV2S4", "space_group": "C2/m", "property": "Bader charges", "method": {"name": "r²SCAN, with Bader's analysis of the density", "program": "our DFT code", "known_error": "In our tests on over 100 crystals, our DFT code's and VASP's mean charges of an element differed by 0.01 e in the median, and by about 0.3 e at most, in perchlorates, where our DFT code's match a calculation with all the electrons."}, "notes": ["Sites are numbered by element in the order of the structure's list, and are given only where an element's atoms differ by 0.05 e or more.", "A Bader charge is not an oxidation state: in a salt it's usually smaller, and in an alloy it also counts how the atoms share the space.", "Our own script averages the atoms' charges, and gives any maximum of the density on a bond between two like atoms of a non-metal or metalloid to those atoms.", "The remaining notes are on the crystal's structure and ground state.", "r²SCAN can choose the wrong magnetic order, or give one to a crystal that really has none."], "caution": "The crystal's structure or ground state is in some doubt; see the notes after the results.", "values": {"mean_charges_e": {"Mn": 1.27, "V": 1.5, "S": -1.07}, "charges_of_unlike_sites_e": {"S1": -1.03, "S2": -1.11}, "mean_basin_volumes_Å3": {"Mn": 11.1, "V": 9.5, "S": 22.8}}, "structure": {"cell": {"a": 12.889, "b": 3.509, "c": 5.915, "beta": 114.91}, "sites": [["Mn", "2a", 0, 0, 0], ["V", "4i", 0.2572, 0, 0.2925], ["S", "4i", 0.1232, 0, 0.4636], ["S", "4i", 0.3583, 0, 0.0146]], "relaxed_in": "r²SCAN", "starting_structure": "a calculated one from the Alexandria database"}, "ground_state": {"method": "r²SCAN", "program": "our DFT code", "energy_above_hull_meV_per_atom": 1, "magnetic_order": "ferrimagnetic"}, "notes_on_the_results": {"notes": ["The remaining notes are on the crystal's structure and ground state.", "Calculated moments can open a gap as narrow as this crystal's in one that is really a metal, as r²SCAN's do in TaSe₂, though a real gap may also be wider."]}, "run_times": {"this_property": ["Our DFT code, r²SCAN single point with Bader charges (7 atoms, 384 k-points, spin-polarised): 18 s on 16 vCPUs (AMD EPYC)."]}}